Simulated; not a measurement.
{"title": "The residual resistivity of NiAl (CsCl type) with Ar on sites of Al, 6.1 for each 100 of all its sites, which is 12% of its Al sites", "composition, at.%": {"Ni": 50.0, "Al": 43.9, "Ar": 6.1}, "the perfect crystal": "NiAl (CsCl type), Pm-3m (221)", "series": ["The residual resistivity of NiAl (CsCl type) with Ar on sites of Al", "The residual resistivity of NiAl (CsCl type) with defects, about 6 for each 100 of all the crystal's sites", "The residual resistivity of aluminides with Ar on sites of Al, about 6 for each 100 of all the crystal's sites"], "method": "The Kubo–Greenwood formula, summed by our own script on the levels and velocities of plane-wave PAW DFT in VASP 6.6.1, in r²SCAN, PBEsol and LDA, all on structures that PBEsol relaxed at 400 eV on 2×2×2 k-points. Each method has one self-consistent run on each cell, on 8 other inequivalent k-points, at 400 eV, with a Gaussian smearing of 0.1 eV and the PBE PAW datasets Al, Ar and Ni. These cells have no spin, since PBEsol, begun with parallel moments, had kept none over 0.15 μB by the end of its relaxation, though its iterations can lose weak ones. A periodic cell conducts perfectly by itself, so each one's conductivity, as a mean over directions, was summed with an added scattering rate η of 0.1 to 0.5 eV (a Lorentzian's half width), and fitted to 1/(ρ + aη) + cη. The result is the cells' mean ρ, and the extrapolation is our own. The atoms are at rest, so it leaves out phonons, as well as grain boundaries, surfaces, spin–orbit coupling and localisation beyond the cell.", "structures found by": "Three supercells of different shapes each had 106 Ni and 106 Al sites. In each, 13 random Al atoms were replaced by Ar. Each cell was shaken and relaxed on the learned potential PET-MAD, and PBEsol then relaxed its atoms and its cell. The disorder is frozen in, and wasn't annealed. We didn't calculate whether the crystal would hold so much, or would hold it in this form, so a real film may instead have other defects, clusters or a second phase.", "our tests": "We compared about 680 of our results with about 3 defects for each 100 sites, in PBEsol, with the dilute limit by another method and program, which they needn't match exactly. In hosts with ample carriers, about 530 defects with no spin gave a median of 0.99 times that limit, with four fifths between 0.78 and 1.22 times, and all between 0.3 and 2.5. Another 70 weak scatterers, whose limit is under 5 µΩ·cm, gave 0.8 to 2.3 times, and 34 that were run with spin 0.2 to 1.9. In semimetals and other hosts with few carriers, 46 gave 0.1 to 3.3 times. That leaves out the cases that we call unresolved and ten whose guests lay in another place, and no larger amount was compared. The functionals share these errors, so their spread is no bound on them.", "lab check": "This method narrowly passed its lab check on crystals. r²SCAN (or PBEsol, for three with moments) was off by a factor of 1.32 on average, where our limit for passing is 1.35, against the measured residual resistivities of 21 crystals with 2 to 26% of vacancies or solutes. It gave 0.6 to 1.3 times the measured value, but 3.5 times for one nitride whose perfect crystal is unstable. It put in the right order all ten pairs that differ only in amount, and whose measured values differ by over 20%. None had interstitials or exchanged atoms, and none was of NiAl, TiN, Ru, Mo, Rh or Ir.", "doubts": ["Some of these results are doubtful; see the notes after them."], "results": {"r²SCAN": {"the residual resistivity, in µΩ·cm": 75.7, "the same from each cell alone, µΩ·cm": [69.6, 79.3, 78.3], "the same from η of 0.2 to 0.6 eV, µΩ·cm": 77.0, "the same for the perfect crystal, which should give zero, µΩ·cm": 0.3, "states at the Fermi level, per eV and atom": 0.44, "the perfect crystal's states there": 0.38}, "PBEsol": {"the residual resistivity, in µΩ·cm": 71.9, "the same from each cell alone, µΩ·cm": [66.6, 74.9, 74.4], "the same from η of 0.2 to 0.6 eV, µΩ·cm": 73.2, "the same for the perfect crystal, which should give zero, µΩ·cm": 0.3, "states at the Fermi level, per eV and atom": 0.45, "the perfect crystal's states there": 0.39}, "LDA": {"the residual resistivity, in µΩ·cm": 70.6, "the same from each cell alone, µΩ·cm": [65.5, 73.4, 72.9], "the same from η of 0.2 to 0.6 eV, µΩ·cm": 71.9, "the same for the perfect crystal, which should give zero, µΩ·cm": 0.3, "states at the Fermi level, per eV and atom": 0.45, "the perfect crystal's states there": 0.39}}, "the methods' range, as % of their mean": 7, "the resistivity over the number of defects for each 100 of all the sites, µΩ·cm": {"r²SCAN": 12, "PBEsol": 12, "LDA": 12}, "each element's rough share of the states at the Fermi level within the atoms' spheres, in r²SCAN, %": {"Ni": 91, "Al": 8, "Ar": 1}, "the relaxed cells, in PBEsol": {"density, g/cm³": 5.58, "the perfect crystal's density, g/cm³": 6.1, "swelling over the perfect crystal with as many sites, % by volume (unsure by 0.5 points or more)": 11.4, "the largest principal strain of any cell against the perfect crystal, at equal volumes, % (unsure by up to 2 points)": 11.5, "rms move of the atoms from their sites, Å": 0.78, "shortest and typical distance from an atom of the first element to the nearest of the second, Å": {"Ar–Ar": [2.7, 2.8], "Ar–Al": [2.43, 2.91], "Ar–Ni": [2.23, 2.47], "Al–Al": [2.55, 2.75], "Al–Ni": [2.22, 2.39], "Ni–Ni": [2.28, 2.64]}}, "the first cell": {"vectors, Å": [[0.041, -11.551, 5.954], [2.778, -5.739, -11.816], [15.024, 2.947, 3.199]], "atoms, Å": [["Al", 4.17, -9.94, -7.21], ["Al", 3.89, -16.36, -4.33], ["Al", 4.11, -12.98, -4.33], ["Al", 4.16, -13.09, -1.63], ["Al", 4.15, -9.86, -4.28], ["Al", 4.27, -9.94, -1.39], ["Al", 4.85, -10.7, 1.52], ["Al", 4.64, -9.9, 5.52], ["Al", 4.29, -7.22, -7.2], ["Al", 4.29, -7.13, -4.37], ["Al", 4.38, -7.13, -1.45], ["Al", 6.06, -7.59, 4.49], ["Al", 4.04, -4.57, -7.41], ["Al", 4.3, -4.36, -4.47], ["Al", 4.35, -4.42, -1.45], ["Al", 7.67, -9.98, -6.92], ["Al", 4.38, -13.24, 1.25], ["Al", 4.2, -1.2, -0.63], ["Al", 4.81, -1.44, 2.14], ["Al", 7.56, -15.54, -3.62], ["Al", 6.79, -13.32, -2.22], ["Al", 7.52, -9.93, -4.29], ["Al", 7.23, -10.14, -1.73], ["Al", 7.46, -10.41, 0.81], ["Al", 7.21, -9.99, 5.14], ["Al", 7.61, -7.08, -6.94], ["Al", 7.41, -6.91, -4.29], ["Al", 7.3, -7.02, -1.54], ["Al", 7.26, -7.09, 1.58], ["Al", 10.57, -12.71, -3.93], ["Al", 7.62, -4.25, -6.86], ["Al", 7.33, -4.17, -1.42], ["Al", 7.38, -4.27, 1.61], ["Al", 10.63, -9.97, -6.98], ["Al", 6.97, -1.47, -0.79], ["Al", 7.52, -1.48, 1.91], ["Al", 10.55, -7.15, -7.06], ["Al", 10.38, -4.18, -9.77], ["Al", 10.7, -12.87, -1.1], ["Al", 10.52, -9.95, -4.15], ["Al", 10.91, -9.82, 1.59], ["Al", 10.56, -7.12, -4.12], ["Al", 10.44, -7.09, -1.32], ["Al", 10.37, -7.15, 1.5], ["Al", 11.04, -6.85, 4.77], ["Al", 13.5, -12.88, -4.18], ["Al", 10.61, -4.26, -7.06], ["Al", 10.61, -4.35, -4.23], ["Al", 10.51, -4.33, -1.26], ["Al", 10.42, -4.22, 1.47], ["Al", 10.57, -4.23, 4.61], ["Al", 10.88, -1.65, -4.2], ["Al", 10.41, -1.39, 1.58], ["Al", 13.38, -7.17, -7.22], ["Al", 10.48, 1.43, 1.58], ["Al", 13.45, -12.9, -1.19], ["Al", 13.52, -9.86, -4.07], ["Al", 13.53, -9.99, -1.17], ["Al", 13.6, -9.88, 1.72], ["Al", 13.39, -9.97, 4.54], ["Al", 13.5, -7.13, -4.15], ["Al", 13.52, -7.14, -1.25], ["Al", 13.53, -7.08, 1.67], ["Al", 13.65, -7.11, 4.6], ["Al", 13.66, -7.07, 7.43], ["Al", 13.49, -4.33, -7.23], ["Al", 13.47, -4.39, -4.17], ["Al", 13.43, -4.34, -1.27], ["Al", 13.32, -4.29, 1.53], ["Al", 13.27, -4.19, 4.42], ["Al", 16.52, -9.92, -4.07], ["Al", 13.58, -1.49, -4.25], ["Al", 13.36, -1.38, -1.42], ["Al", 13.24, -1.35, 1.42], ["Al", 13.35, -1.38, 4.48], ["Al", 13.34, 1.48, 1.47], ["Al", 16.42, -4.4, -7.26], ["Al", 16.41, -10.01, -1.18], ["Al", 16.43, -10.01, 1.75], ["Al", 1.48, -12.95, 1.43], ["Al", 16.34, -7.17, -4.1], ["Al", 16.39, -7.09, -1.14], ["Al", 1.37, -10.04, -1.4], ["Al", 2.01, -10.79, 4.89], ["Al", 16.27, -4.4, -4.11], ["Al", 16.31, -4.24, -1.2], ["Al", 1.15, -7.11, -1.67], ["Al", 1.0, -6.94, 1.11], ["Al", 16.29, -1.48, -4.17], ["Al", 1.29, -4.34, -4.53], ["Al", 1.15, -4.35, -1.8], ["Al", 0.96, -4.29, 0.95], ["Al", 1.25, -1.62, -1.77], ["Ar", 4.08, -7.72, 1.83], ["Ar", 4.16, -4.93, 1.98], ["Ar", 6.68, -12.84, -5.63], ["Ar", 8.71, -7.43, 4.44], ["Ar", 7.2, -2.9, -4.24], ["Ar", 8.08, -12.08, 2.86], ["Ar", 10.14, -10.06, -1.32], ["Ar", 9.84, -9.94, 4.11], ["Ar", 10.18, -1.02, -1.43], ["Ar", 16.11, -13.06, -1.36], ["Ar", 1.82, -9.6, 2.11], ["Ar", 2.24, -7.34, 3.99], ["Ar", 2.08, -2.05, 1.59], ["Ni", 14.73, -2.69, 5.99], ["Ni", 14.91, -8.75, 8.73], ["Ni", 2.85, -14.47, -5.88], ["Ni", 2.69, -14.54, -2.88], ["Ni", 2.82, -11.39, -5.71], ["Ni", 2.82, -11.42, -2.88], ["Ni", 2.99, -11.62, -0.1], ["Ni", 3.31, -12.19, 3.13], ["Ni", 2.62, -8.79, -8.78], ["Ni", 2.69, -8.59, -5.81], ["Ni", 2.77, -8.49, -2.9], ["Ni", 2.62, -8.32, -0.33], ["Ni", 3.78, -9.84, 3.46], ["Ni", 2.63, -6.07, -8.64], ["Ni", 2.69, -5.86, -5.85], ["Ni", 2.82, -5.74, -3.02], ["Ni", 2.53, -5.7, -0.35], ["Ni", 2.04, -5.28, 2.63], ["Ni", 2.73, -2.99, -6.0], ["Ni", 2.82, -3.05, -3.1], ["Ni", 2.67, -3.11, -0.51], ["Ni", 6.15, -5.47, -10.73], ["Ni", 5.32, -14.84, -5.43], ["Ni", 5.27, -14.85, -3.04], ["Ni", 5.69, -10.84, -5.61], ["Ni", 5.55, -11.32, -3.02], ["Ni", 5.72, -11.73, -0.42], ["Ni", 5.61, -11.41, 3.88], ["Ni", 6.15, -8.52, -8.07], ["Ni", 5.91, -8.44, -5.62], ["Ni", 5.84, -8.53, -2.96], ["Ni", 6.05, -8.64, -0.22], ["Ni", 6.39, -9.28, 2.8], ["Ni", 9.06, -14.18, -5.04], ["Ni", 6.11, -5.67, -8.26], ["Ni", 5.79, -5.75, -5.78], ["Ni", 5.76, -5.72, -2.94], ["Ni", 6.03, -5.69, -0.11], ["Ni", 6.45, -5.51, 3.49], ["Ni", 5.48, -3.11, -6.37], ["Ni", 5.19, -2.42, -2.37], ["Ni", 5.64, -3.07, 0.27], ["Ni", 9.05, -8.6, -8.35], ["Ni", 6.01, 0.13, 0.75], ["Ni", 9.13, -14.21, -2.35], ["Ni", 9.21, -11.4, -5.62], ["Ni", 8.44, -11.85, -3.18], ["Ni", 8.13, -12.26, -0.74], ["Ni", 9.73, -11.59, 0.75], ["Ni", 9.11, -8.47, -5.53], ["Ni", 8.78, -8.33, -2.9], ["Ni", 8.65, -8.29, -0.12], ["Ni", 8.72, -8.96, 2.11], ["Ni", 8.96, -8.63, 6.61], ["Ni", 9.03, -5.64, -8.37], ["Ni", 9.17, -5.71, -5.62], ["Ni", 8.98, -5.65, -2.77], ["Ni", 8.83, -5.66, 0.06], ["Ni", 9.06, -5.48, 2.87], ["Ni", 9.34, -2.77, -5.71], ["Ni", 9.24, -3.15, -2.73], ["Ni", 8.76, -2.9, 0.19], ["Ni", 9.08, -2.86, 3.13], ["Ni", 8.63, 0.05, 0.54], ["Ni", 12.07, -14.3, -2.6], ["Ni", 12.17, -11.23, -5.4], ["Ni", 12.23, -11.43, -2.69], ["Ni", 12.25, -11.51, 0.37], ["Ni", 12.29, -11.46, 2.91], ["Ni", 12.07, -8.52, -5.57], ["Ni", 12.09, -8.46, -2.7], ["Ni", 12.2, -8.39, 0.22], ["Ni", 12.15, -8.33, 3.1], ["Ni", 12.08, -8.52, 6.11], ["Ni", 11.92, -5.75, -8.59], ["Ni", 12.07, -5.77, -5.69], ["Ni", 12.04, -5.76, -2.68], ["Ni", 11.96, -5.76, 0.14], ["Ni", 11.83, -5.68, 2.88], ["Ni", 12.12, -5.48, 6.32], ["Ni", 12.19, -2.97, -5.74], ["Ni", 12.11, -3.02, -2.75], ["Ni", 11.96, -2.9, 0.11], ["Ni", 11.86, -2.82, 2.95], ["Ni", 11.99, 0.13, 0.11], ["Ni", 11.96, 0.03, 3.02], ["Ni", 14.75, -14.54, -2.92], ["Ni", 14.91, -11.28, -2.81], ["Ni", 14.92, -11.35, 0.4], ["Ni", 14.97, -11.45, 3.18], ["Ni", 14.88, -8.52, -5.67], ["Ni", 15.01, -8.55, -2.61], ["Ni", 15.02, -8.52, 0.27], ["Ni", 15.02, -8.57, 3.2], ["Ni", 14.85, -8.76, 6.04], ["Ni", 14.89, -5.78, -5.71], ["Ni", 14.92, -5.76, -2.64], ["Ni", 14.9, -5.72, 0.21], ["Ni", 14.79, -5.58, 3.02], ["Ni", 14.63, -5.34, 5.87], ["Ni", 14.87, -3.1, -5.58], ["Ni", 14.87, -2.91, -2.7], ["Ni", 14.73, -2.79, 0.06], ["Ni", 14.57, -2.73, 2.79], ["Ni", 14.78, 0.07, -0.04], ["Ni", 14.67, 0.01, 2.76]]}, "notes_on_the_results": {"doubts": ["In the relaxation up to 51% of a cell's atoms on sites moved by over 0.6 Å, so the lattice has partly rebuilt itself, and the name says only how it began.", "A cell changed its shape by 12%, which a film's surroundings might not allow."]}, "run_times": ["relaxations with the learned potential PET-MAD, and not DFT, 4 runs (212 atoms): 32 to 1,350 s each on 4 vCPUs (AMD EPYC).", "PBEsol test for moments, in VASP, 4 runs (212 atoms): 1,702 to 2,689 s each on 32 vCPUs (AMD EPYC).", "PBEsol relaxation, in VASP, 9 runs (212 atoms): 535 to 7,148 s each on 32 vCPUs (AMD EPYC, Intel Xeon).", "r²SCAN single point with optical matrix elements, in VASP, 6 runs (212 atoms): 2,893 to 4,995 s each on 32 vCPUs (AMD EPYC, Intel Xeon).", "PBEsol single point with optical matrix elements, in VASP, 6 runs (212 atoms): 1,692 to 3,677 s each on 32 vCPUs (AMD EPYC, Intel Xeon).", "LDA single point with optical matrix elements, in VASP, 6 runs (212 atoms): 1,559 to 3,003 s each on 32 vCPUs (AMD EPYC, Intel Xeon)."]}